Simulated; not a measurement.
{"formula": "Sc2Si2O7", "space_group": "Fd-3m", "property": "lattice thermal conductivity", "of": {"temperature_K": 300}, "method": {"name": "harmonic phonons by finite displacements in r²SCAN", "program": "Our DFT code for the forces and phonopy 4.13 for the interpolation, with our own scripts for the force constants and sums", "known_error": "In our tests of r²SCAN, 11 of 136 crystals with a measured structure had an imaginary mode, and in 7 crystals whose lowest mode was at 20i to 73i cm⁻¹, VASP's lay within 9 cm⁻¹ of it."}, "notes": ["The remaining notes are on the crystal's structure and ground state.", "The measured crystal that matches it was made under high pressure, and may be only metastable at normal pressure.", "A real form can lie above another if it is made at high pressure or temperature. DFT can also misrank two forms, as r²SCAN puts rutile above anatase, and hcp Co above bcc.", "The gap in r²SCAN is typically 20 to 30% too narrow, by our tests."], "caution": "The crystal's structure or ground state is in some doubt; see the notes after the results.", "values": {"conductivity_W_per_m_K": null}, "structure": {"origin_choice": 2, "cell": {"a": 9.286}, "sites": [["Sc", "16c", 0, 0, 0], ["Si", "16d", 0.5, 0.5, 0.5], ["O", "8a", 0.125, 0.125, 0.125], ["O", "48f", 0.4261, 0.125, 0.125]], "relaxed_in": "r²SCAN", "starting_structure": "a measured one from the Crystallography Open Database"}, "ground_state": {"method": "r²SCAN", "program": "our DFT code", "energy_above_hull_meV_per_atom": 68, "magnetic_order": "none"}, "notes_on_the_results": {"notes": ["No conductivity was calculated, since the Boltzmann equation needs every phonon to be real.", "There are imaginary modes at 2 of the 3 wavevectors that were calculated. The lowest calculated mode is 32i cm⁻¹ at L. It has 99% of its kinetic energy on Sc, and moves the atoms mostly across the wavevector. Sc moves furthest. So the crystal would distort at 0 K, unless zero-point motion prevents it. Heat can make such a structure stable, which harmonic phonons can't show.", "The remaining notes are on the crystal's structure and ground state.", "The crystal lies 68 meV per atom above another structure of this formula, a measured one (COD 1528085) in space group C2/m."]}, "run_times": {"this_property": ["Our DFT code, r²SCAN single point, 7 runs (22 atoms, 4×4×4 k-mesh): 9 to 24 s each on 4 vCPUs (AMD EPYC), summing to 2.3 min.", "Our DFT code, r²SCAN single point, 13 runs (44 atoms, 32 k-points): 10 to 30 s each on 16 vCPUs (AMD EPYC), summing to 4.0 min.", "Our DFT code, r²SCAN DFPT permittivity and Born charges with their ground state (22 atoms, 4×4×4 k-mesh, further k-points of its own for the field's response): 9 s on 16 vCPUs (AMD EPYC).", "phonopy, phonon spectrum and thermal properties from given force constants (22 atoms): 9 s on 4 vCPUs (Intel Xeon).", "phonopy, phonon density of states from given force constants (22 atoms): 4 s on 4 vCPUs (Intel Xeon).", "Together these used 76 vCPU-minutes."]}}